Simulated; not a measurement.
{"material": "P2₁/m TaSe₃(001) on Pm-3m SrHg(110)", "family": "joints between two conductors", "design": {"substrate": "SrHg", "film": "TaSe3", "fit": 1}, "method": "One abrupt interface between two stoichiometric slabs in vacuum, at 0 K, with the film strained to the substrate. Each crystal was relaxed beforehand in r²SCAN+rVV10 in VASP. The learned potential PET-MAD ranked its faces and endings, and with D3 chose the arrangement, and but for a ferromagnet set the film's thinning and inner displacements and each slab's far face, which DFT holds as they are. r²SCAN+rVV10 in our DFT code (PAW, 480 eV, dipole correction) relaxed up to 6 Å on each side of the interface, and the same atoms of each slab alone, for up to three pairs of endings. The values are those of the pair with the highest work of separation less what its two cuts cost in the potential.", "check_against_measurements": {"summary": "The works were compared with published values for 30 pairs. The 6 pairs of solid elements, whose values rest on estimated surface energies, were 0.27 J/m² off (root mean square), but the 24 of a metal on a carbide, nitride or boride, mostly measured as liquid drops and then raised by 28% (the median by which the solid metals' calculated surface energies exceed their liquids' measured surface tensions), were 1.3 J/m² too high on average, and their differences hardly beat predicting none (1.15 against 1.26 J/m²). The work functions of 41 faces, nearly all of elements, were 0.31 eV off, and 0.11 eV too low on average. Works between other compounds, and the distance, are unchecked. About a fifth of the library was added after this comparison: most of its magnets, ordered alloys and semimetals, every crystal of over 24 atoms, and those with Pr, Nd or a noble gas.", "properties": {"work of separation": {"bar": "missed, with an error in a change of 1.18 J/m², against a bar of 0.45 and 1.44 for predicting no change", "least_change_taken_as_resolved": "1.45 J/m²"}, "contact potential": {"bar": "missed, with an error in a change of 0.41 eV, against a bar of 0.30 and 0.82 for predicting no change", "least_change_taken_as_resolved": "0.45 eV"}}}, "warnings": ["Nothing tests whether the two crystals would react, or whether this interface could be grown. Other faces, endings or oxygen contents can give very different values."], "substrate": {"formula": "SrHg", "space_group": "Pm-3m", "lattice_lengths_A": [3.949, 3.949, 3.949], "face": "(110)", "cells_in_the_ending": 1, "outer_planes_before_relaxing": "SrHg, SrHg at 2.8 Å", "bare_work_function_eV": 2.95}, "film": {"formula": "TaSe3", "space_group": "P2_1/m", "lattice_lengths_A": [9.876, 3.516, 10.539], "face": "(001)", "cells_in_the_ending": 1, "outer_planes_before_relaxing": "Se, Se₂ at 0.6 Å, Ta at 1.1 Å, Ta at 2.5 Å", "bare_work_function_eV": 5.66}, "fit": "2 cells of TaSe₃(001) on 3 of SrHg(110), with [010] along [1-11], in 66.1 Å² and 94 atoms; the film is strained by −2.1% and −2.7% in the plane and +2.9% along its normal", "values": {"work_of_separation_J_per_m2": 1.43, "shortest_distance_across_A": 2.87, "contact_potential_eV": 2.71}, "standard_errors": {}, "definitions": {"work_of_separation_J_per_m2": "The energy to part the interface into two relaxed slabs, with the film still strained.", "shortest_distance_across_A": "The shortest distance between an atom of the substrate and one of the film.", "contact_potential_eV": "The film's work function less the substrate's, on the bare faces that join."}, "search": ["the learned potential PET-MAD, with D3's dispersion, relaxed 32 placings, and has a work of separation of 1.54 J/m² for this one", "SrHg ends, before relaxing and in one cell of its face, in SrHg, SrHg at 2.8 Å", "TaSe₃ ends, before relaxing and in one cell of its face, in Se, Se₂ at 0.6 Å, Ta at 1.1 Å, Ta at 2.5 Å"], "other_endings": [], "bonding": "shortest distance across 2.87 Å (Se–Sr, the film's atom first); contacts within 1.17 times their covalent radii and 0.7 Å of both atoms' shortest: Se–Sr 13.6 per nm² at 2.87–3.33 Å, Ta–Sr 1.5 per nm² at 3.53 Å", "structure": {"cell_A": [[3.949, 5.584, 0.0], [-7.897, 5.584, 0.0], [0.0, 0.0, 46.08]], "symbols": "Sr Hg Sr Hg Sr Hg Sr Hg Sr Hg Sr Hg Sr Hg Sr Hg Sr Hg Sr Hg Sr Hg Sr Hg Sr Hg Sr Hg Sr Hg Se Se Se Ta Ta Se Se Se Se Se Se Ta Ta Se Se Se Se Se Se Ta Ta Se Se Se Se Se Se Ta Ta Se Se Se Se Se Se Ta Ta Se Se Se Se Se Se Ta Ta Se Se Se Se Se Se Ta Ta Se Se Se Se Se Se Ta Ta Se Se Se", "substrate_atoms": 30, "positions_from_the_learned_potential_A": [[-3.95, 5.58, 6.73], [-1.98, 8.37, 6.91], [-3.95, 8.38, 9.59], [-1.98, 5.59, 9.5], [-3.95, 5.58, 12.35], [-1.97, 8.38, 12.35], [-3.9, 8.41, 15.06], [-2.06, 5.56, 15.23], [-3.9, 5.53, 18.28], [-1.99, 8.35, 17.79], [3.95, 5.58, 6.73], [1.97, 2.79, 6.91], [0.0, 2.79, 9.59], [-5.92, 5.59, 9.5], [0.0, 0.0, 12.35], [1.97, 2.79, 12.35], [-0.0, 2.81, 15.07], [-5.81, 5.64, 15.2], [-7.75, 5.65, 17.97], [-5.67, 8.41, 17.59], [-0.0, 5.58, 6.73], [-1.98, 2.79, 6.91], [0.0, 8.38, 9.59], [1.97, 5.59, 9.5], [-0.0, 5.58, 12.35], [-1.97, 2.79, 12.35], [-0.07, 8.36, 15.09], [1.94, 5.62, 15.27], [-0.18, 5.48, 18.16], [-2.22, 2.69, 17.62], [-2.75, 7.07, 39.35], [-5.29, 8.86, 38.5], [-0.68, 3.5, 38.16], [-4.71, 6.36, 37.85], [1.11, 4.33, 36.44], [-2.92, 7.18, 36.17], [-1.45, 4.04, 35.88], [-6.26, 7.44, 35.75], [1.17, 4.27, 33.68], [-3.64, 7.69, 33.58], [-2.12, 4.5, 33.22], [-6.2, 7.39, 32.99], [-0.33, 5.34, 31.5], [-4.4, 8.17, 31.27], [0.25, 2.83, 30.93], [-2.65, 4.89, 30.37], [-0.01, 5.11, 28.69], [-2.93, 7.17, 28.13], [-6.16, 7.42, 27.78], [-2.34, 4.67, 27.56], [-4.38, 8.2, 26.06], [-0.56, 5.51, 25.85], [0.97, 2.32, 25.47], [-3.85, 5.73, 25.37], [-4.26, 8.11, 23.29], [-1.22, 5.95, 23.32], [0.22, 2.88, 22.93], [-3.69, 5.61, 22.57], [2.07, 3.64, 21.32], [-1.97, 6.49, 20.66], [-5.31, 6.73, 20.63], [0.1, 2.86, 19.67], [-4.73, 4.27, 39.35], [-7.27, 6.07, 38.5], [1.29, 6.29, 38.16], [-2.73, 9.15, 37.85], [-0.87, 1.53, 36.44], [-4.89, 4.39, 36.17], [0.53, 6.83, 35.88], [-4.28, 10.23, 35.75], [-0.8, 1.48, 33.68], [-5.62, 4.9, 33.58], [-0.14, 7.29, 33.22], [-4.22, 10.19, 32.99], [-2.31, 2.55, 31.5], [-6.38, 5.38, 31.27], [2.23, 5.62, 30.93], [-0.68, 7.68, 30.37], [-1.99, 2.32, 28.69], [-4.9, 4.38, 28.13], [-4.19, 10.21, 27.78], [-0.36, 7.46, 27.56], [-6.35, 5.41, 26.06], [-2.53, 2.72, 25.85], [2.94, 5.11, 25.47], [-1.88, 8.52, 25.37], [-6.23, 5.3, 23.33], [-3.17, 3.15, 23.35], [2.22, 5.59, 23.02], [-1.73, 8.4, 22.56], [0.09, 0.87, 21.41], [-3.92, 3.65, 20.81], [-3.32, 9.55, 20.57], [1.93, 5.92, 20.03]], "relaxed_positions_A": [[-3.95, 5.58, 6.73], [-1.98, 8.37, 6.91], [-3.95, 8.38, 9.59], [-1.98, 5.59, 9.5], [-3.95, 5.58, 12.35], [-1.97, 8.38, 12.35], [-3.93, 8.36, 15.03], [-2.0, 5.56, 15.16], [-3.9, 5.56, 18.24], [-1.96, 8.38, 17.65], [3.95, 5.58, 6.73], [1.97, 2.79, 6.91], [0.0, 2.79, 9.59], [-5.92, 5.59, 9.5], [0.0, 0.0, 12.35], [1.97, 2.79, 12.35], [0.01, 2.79, 15.05], [-5.89, 5.62, 15.15], [-7.78, 5.63, 17.98], [-5.68, 8.42, 17.57], [-0.0, 5.58, 6.73], [-1.98, 2.79, 6.91], [0.0, 8.38, 9.59], [1.97, 5.59, 9.5], [0.0, 5.58, 12.35], [-1.97, 2.79, 12.35], [-0.05, 8.38, 15.04], [1.94, 5.6, 15.23], [-0.16, 5.48, 18.15], [-2.24, 2.71, 17.55], [-2.75, 7.08, 39.4], [-5.29, 8.87, 38.55], [-0.68, 3.51, 38.21], [-4.71, 6.37, 37.91], [1.11, 4.34, 36.49], [-2.91, 7.19, 36.22], [-1.44, 4.05, 35.93], [-6.26, 7.45, 35.8], [1.18, 4.29, 33.73], [-3.64, 7.71, 33.63], [-2.11, 4.51, 33.27], [-6.19, 7.41, 33.04], [-0.33, 5.35, 31.55], [-4.4, 8.19, 31.32], [0.26, 2.84, 30.98], [-2.65, 4.9, 30.42], [-0.01, 5.13, 28.74], [-2.92, 7.19, 28.18], [-6.16, 7.43, 27.83], [-2.33, 4.68, 27.61], [-4.38, 8.21, 26.11], [-0.56, 5.52, 25.9], [0.97, 2.33, 25.52], [-3.85, 5.74, 25.43], [-4.25, 8.11, 23.33], [-1.2, 5.96, 23.38], [0.26, 2.87, 22.95], [-3.69, 5.62, 22.62], [2.08, 3.64, 21.3], [-1.96, 6.48, 20.77], [-5.28, 6.73, 20.64], [0.08, 2.86, 19.7], [-4.72, 4.29, 39.4], [-7.26, 6.08, 38.55], [1.3, 6.3, 38.21], [-2.73, 9.16, 37.91], [-0.86, 1.55, 36.49], [-4.89, 4.4, 36.22], [0.53, 6.84, 35.93], [-4.28, 10.25, 35.8], [-0.8, 1.5, 33.73], [-5.62, 4.91, 33.63], [-0.14, 7.3, 33.27], [-4.22, 10.2, 33.04], [-2.3, 2.56, 31.55], [-6.37, 5.39, 31.32], [2.23, 5.63, 30.98], [-0.68, 7.69, 30.42], [-1.98, 2.34, 28.74], [-4.9, 4.4, 28.18], [-4.19, 10.22, 27.83], [-0.36, 7.47, 27.61], [-6.35, 5.42, 26.11], [-2.53, 2.73, 25.9], [2.94, 5.13, 25.52], [-1.88, 8.53, 25.43], [-6.22, 5.31, 23.37], [-3.16, 3.16, 23.39], [2.24, 5.58, 23.04], [-1.72, 8.42, 22.6], [0.1, 0.85, 21.42], [-3.91, 3.67, 20.85], [-3.32, 9.57, 20.61], [1.9, 5.96, 20.1]], "largest_force_eV_per_A": 0.06}, "run_times": ["structure search with the learned potential PET-MAD and D3 (94 atoms): 103 s on 16 vCPUs (AMD EPYC).", "r²SCAN+rVV10 relaxation of a slab in our DFT code, 3 runs (30 to 94 atoms): 109 to 343 s each on 16 vCPUs (Intel Xeon).", "r²SCAN+rVV10 single point of a slab in our DFT code, 3 runs (30 to 94 atoms): 50 to 276 s each on 16 vCPUs (AMD EPYC)."]}